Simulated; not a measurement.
{"formula": "CsRbAsP2", "space_group": "Fmmm", "property": "relaxed structure and formation energy", "method": {"name": "r²SCAN+rVV10", "program": "dft"}, "notes": ["A learned potential took the relaxation's first steps, and DFT finished it. No distortion of lower symmetry was looked for, except any that an order of spins or orbitals brings, so the crystal may be unstable against one.", "The hull is built from a list of measured and predicted phases of these elements, in the same method. Most of those were relaxed by a learned potential and then loosely by DFT, which in a few left the potential's cell as it was.", "Our list of phases has no other structure of this formula, so none was compared."], "caution": "Some of these results are doubtful; see the notes after them.", "structure": {"cell": {"a": 9.679, "b": 9.931, "c": 13.972}, "sites": [["Cs", "8h", 0, 0.211, 0], ["Rb", "8f", 0.25, 0.25, 0.25], ["As", "8i", 0, 0, 0.3376], ["P", "16n", 0.2005, 0, 0.4233]], "relaxed_in": "r²SCAN+rVV10", "before_relaxation": {"source": "a calculated one from the Open Quantum Materials Database", "space_group": "Fmmm", "cell": {"a": 9.716, "b": 10.121, "c": 14.597}, "sites": [["Cs", "8h", 0, 0.2181, 0], ["Rb", "8f", 0.25, 0.25, 0.25], ["As", "8i", 0, 0, 0.3439], ["P", "16n", 0.2032, 0, 0.426]]}}, "values": {"formation_energy_eV_per_atom": -0.576, "energy_above_hull_meV_per_atom": 8, "cohesive_energy_eV_per_atom": 2.93, "band_gap_eV": 0.86, "gap_is_direct": true, "least_direct_gap_eV": 0.86, "density_g_per_cm3": 3.51, "volume_Å3_per_atom": 33.58, "magnetic_order": "none", "dimensions_of_bonding": 3, "is_polar": false, "nearest_neighbours_Å": {"P–P": 2.14, "As–P": 2.28, "Rb–P": 3.5, "Cs–P": 3.63}, "neighbours": {"Cs": "8 P (4 at 3.63 and 4 at 3.73 Å) and 2 As at 3.66 Å", "Rb": "4 P at 3.50 Å and 4 As at 3.68 Å", "As": "2 P at 2.28 Å (117° apart), 2 Cs at 3.66 Å and 4 Rb at 3.68 Å", "P": "1 P at 2.14 Å, 1 As at 2.28 Å (P–P–As 122°), 2 Rb at 3.50 Å and 4 Cs (2 at 3.63 and 2 at 3.73 Å)"}, "lowest_mixture_of_other_formulas": [{"formula": "Cs2P3", "space_group": "Fmmm", "share_of_atoms": 0.333, "formation_energy_eV_per_atom": -0.621, "structure_is_from": "the Materials Project"}, {"formula": "Rb2P3", "space_group": "Fmmm", "share_of_atoms": 0.333, "formation_energy_eV_per_atom": -0.567, "structure_is_from": "the Materials Project"}, {"formula": "CsRbAs3", "space_group": "Fmmm", "share_of_atoms": 0.333, "formation_energy_eV_per_atom": -0.562, "structure_is_from": "OQMD"}], "energy_above_that_mixture_meV_per_atom": 8}, "notes_on_the_results": {"notes": ["The formation energy is relative to bcc Cs, bcc Rb, grey As and black P (measured enthalpies usually start from red P or else from white P, which lies higher).", "No moments survive from a start with parallel spins.", "The band gap is direct, at the zone-boundary point k = (0, 1, 0). Here k is in the reciprocal axes of the conventional cell.", "At its size, the gap in r²SCAN+rVV10 is typically 20 to 40% too narrow, by our tests, and can be under half the real one."], "on_the_method": {"known_error": "On compounds with a large volume per atom in our tests, it missed measured formation enthalpies by 0.06 eV per atom and volumes by 1.7% on average. Its competing phases and elements may have used any of our builds. Put on one zero, their energies agreed within 0.13 meV per atom in nine of ten, but about one magnetic run in fifty ended in another state."}}, "run_times": {"relaxation_and_ground_state": ["The learned potential PET-MAD, first guess at the structure, which DFT may not use (10 atoms): 15 s on 4 vCPUs (AMD EPYC).", "r²SCAN+rVV10 single point, 2 runs (10 atoms): 8 s (128 k-points) and 12 s (32 k-points, spin-polarised) on 4 vCPUs.", "r²SCAN+rVV10 relaxation (10 atoms, 75 k-points, 6 steps): 12 s on 16 vCPUs (Intel Xeon).", "r²SCAN+rVV10 single point with band energies (10 atoms, 75 k-points, bands at 88 k-points): 9 s on 16 vCPUs (Intel Xeon).", "r²SCAN+rVV10 single point with band energies (10 atoms, 75 k-points, bands at 4 k-points): 6 s on 4 vCPUs (AMD EPYC).", "Together these used 8.3 vCPU-minutes."]}}